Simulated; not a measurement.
{"material": "amorphous Si₇₀P₃₀ oxide", "family": "silicate glasses and oxynitrides", "design": {"base": "Si", "second": "P", "second_percent": 30, "third": null, "third_percent": 0, "fourth": null, "fourth_percent": 0, "nitrogen": 0}, "nominal_atomic_percent": {"O": 68.25, "P": 9.52, "Si": 22.22}, "method": "One cell of this glass, which learned potentials quenched from the melt and DFT then relaxed. One cell's values scatter about the glass's. Springs kept the hot anions from pairing. So fast a quench leaves more disorder than a real glass has, and the composition may really crystallise or unmix. VASP then calculated the cells in r²SCAN+rVV10 at one k-point, without spin. A cell counts as relaxed if no force is over 0.15 eV/Å. A learned potential proposes how the ions follow a strain or a field, and directions in which it slides are pinned. That can leave one cell's modulus a fifth too high. The moduli are Voigt's averages, an upper bound. Neighbours are counted within 1.32 times the cation's usual distance to its three nearest anions, and their means are over the cations. The mean bond length averages each kind of bond's median. The formation energy is from the elements' crystals and molecules, whose runs had their own cutoff and k-meshes, with no correction. The electrons' responses are plain r²SCAN's. The spectrum is of independent electrons on a finer mesh, with the empty bands raised by HSE06's shift. Tauc's line is fitted where α is 30,000 to 200,000 per cm, and no gap is given where it ends well below the cells' lowest transitions. The index is at 633 nm, from ε∞ in a finite field, with that spectrum's dispersion.", "check_against_measurements": {"summary": "Against measurements on dense films and bulk glasses of oxides and oxynitrides, this method's mean error, and its root-mean-square error in a change, were: density 1% low and 5% (45 cases); Young's modulus 18% low and 21% (29 cases); index 1% high and 3% (34 cases); dielectric constant κ 3% low and 37% (76 cases); Tauc gap 13% low and 23% (31 cases, and 1 with no value). Over amorphous materials of all sorts, they were 1% high and 2% for 50 bond lengths, and 1% high and 13% for 53 coordination numbers. No formation energy or thermal conductivity was compared.", "properties": {"density": {"bar": "met", "least_change_taken_as_resolved": "12%"}, "Young's modulus": {"bar": "missed, with an error in a change of 21% (23% among films), against a bar of 11% and 64% for predicting no change", "least_change_taken_as_resolved": "26%"}, "refractive index": {"bar": "missed, with an error in a change of 4.1% among films, against a bar of 3.5% and 19% for predicting no change", "least_change_taken_as_resolved": "7%"}, "dielectric constant κ": {"bar": "missed, with an error in a change of 37% (45% among films), against a bar of 15% and 90% for predicting no change", "least_change_taken_as_resolved": "57%"}, "Tauc gap": {"bar": "missed, with an error in a change of 23%, against a bar of 9% and 39% for predicting no change", "least_change_taken_as_resolved": "26%"}, "mean bond length": {"bar": "missed, with an error in a change of 2.7% among films, against a bar of 2% and 22% for predicting no change", "least_change_taken_as_resolved": "4%"}, "mean coordination number": {"bar": "missed, with an error in a change of 13% (15% among films), against a bar of 10% and 69% for predicting no change", "least_change_taken_as_resolved": "17%"}}}, "atoms_in_the_cell": {"O": 71, "P": 10, "Si": 23}, "density_g_per_cm3": 2.338, "youngs_modulus_gpa": 64.231, "mean_coordination": 4.0, "mean_bond_length_angstrom": 1.598, "formation_energy_ev_per_atom": -2.746, "static_dielectric_constant": 4.257, "refractive_index": 1.487, "tauc_gap_ev": 7.928, "bulk_modulus_gpa": 41.266, "shear_modulus_gpa": 25.887, "electronic_dielectric_constant": 2.186, "hse06_gap_between_levels_at_gamma_ev": 5.182, "failures": [], "structure_from_the_learned_potential": {"cubic_cell_side_angstrom": 11.411, "positions_angstrom": {"O": [[0.435, 3.329, 6.942], [1.085, 8.748, 10.811], [10.378, 5.626, 4.105], [6.706, 3.677, 2.039], [3.063, 6.905, 4.659], [8.964, 3.635, 3.237], [4.469, 4.036, 0.793], [6.257, 9.34, 0.29], [10.773, 6.886, 6.135], [2.449, 4.943, 6.231], [3.884, 9.476, 4.772], [2.786, 2.341, 6.677], [1.593, 8.808, 2.686], [4.308, 4.557, 4.418], [11.133, 9.91, 1.39], [11.257, 10.953, 10.351], [9.401, 2.809, 8.04], [1.948, 11.048, 0.496], [3.816, 8.427, 0.46], [5.183, 2.674, 6.115], [10.147, 6.458, 10.864], [6.822, 7.399, 7.615], [11.084, 9.52, 6.424], [11.248, 4.245, 2.066], [1.79, 6.391, 9.899], [2.681, 8.587, 8.746], [9.626, 4.694, 6.273], [11.12, 7.466, 1.642], [2.426, 4.119, 8.607], [7.85, 10.673, 2.711], [0.16, 0.301, 7.81], [1.719, 4.771, 3.779], [8.671, 8.244, 0.802], [8.644, 1.575, 10.249], [4.199, 0.46, 5.879], [6.519, 4.819, 10.777], [0.301, 0.296, 5.17], [6.489, 0.9, 0.041], [4.609, 7.871, 2.733], [9.938, 2.201, 5.581], [2.839, 6.337, 1.591], [10.578, 8.9, 3.658], [9.852, 0.763, 3.379], [9.098, 5.812, 1.754], [0.472, 2.435, 3.792], [5.789, 5.203, 6.49], [11.192, 2.075, 9.762], [8.329, 6.6, 5.321], [5.534, 7.531, 5.205], [2.279, 2.955, 2.022], [9.433, 4.08, 10.375], [9.221, 8.302, 7.72], [6.899, 3.756, 4.581], [4.136, 5.418, 10.182], [10.945, 5.245, 8.77], [4.434, 9.671, 7.354], [7.529, 1.668, 3.426], [2.079, 0.706, 9.546], [8.431, 10.682, 11.088], [2.094, 4.018, 11.116], [7.777, 8.471, 9.812], [4.346, 7.182, 7.521], [4.602, 1.375, 8.229], [3.514, 1.747, 0.079], [4.166, 10.742, 10.612], [8.753, 1.182, 1.256], [2.101, 10.424, 6.542], [5.246, 6.432, 0.812], [0.273, 7.942, 8.394], [8.559, 6.042, 9.025], [5.028, 8.572, 9.521]], "P": [[4.125, 8.49, 8.29], [4.217, 1.707, 6.867], [8.465, 0.572, 2.716], [5.203, 5.092, 11.316], [9.664, 6.019, 5.443], [7.925, 0.739, 11.352], [0.119, 8.785, 2.541], [9.841, 5.451, 9.714], [7.446, 3.246, 3.201], [3.993, 7.213, 1.449]], "Si": [[0.652, 10.151, 0.111], [2.961, 0.38, 10.881], [3.09, 3.175, 0.662], [9.686, 2.64, 9.615], [9.918, 4.862, 2.741], [2.563, 4.996, 9.936], [4.833, 9.353, 10.996], [3.614, 10.369, 6.071], [10.244, 3.277, 6.748], [1.382, 7.873, 9.522], [2.877, 5.308, 4.719], [4.231, 7.96, 4.319], [1.975, 3.708, 7.138], [9.741, 7.055, 0.944], [1.091, 3.606, 2.881], [8.101, 7.546, 8.558], [7.802, 9.184, 11.252], [0.468, 0.658, 9.355], [5.751, 6.799, 6.617], [10.7, 8.162, 7.145], [5.519, 4.075, 5.368], [10.839, 1.439, 4.481], [0.543, 10.85, 6.489]]}}, "structure_relaxed_by_dft": {"cubic_cell_side_angstrom": 11.41, "positions_angstrom": {"O": [[0.428, 3.306, 6.956], [1.074, 8.737, 10.8], [10.37, 5.632, 4.092], [6.721, 3.648, 2.008], [3.048, 6.911, 4.675], [8.955, 3.643, 3.24], [4.471, 4.042, 0.796], [6.256, 9.332, 0.281], [10.774, 6.883, 6.121], [2.429, 4.93, 6.224], [3.87, 9.482, 4.78], [2.782, 2.333, 6.676], [1.609, 8.796, 2.684], [4.292, 4.562, 4.407], [11.145, 9.905, 1.403], [11.263, 10.957, 10.363], [9.39, 2.824, 8.049], [1.971, 11.022, 0.483], [3.808, 8.427, 0.458], [5.165, 2.678, 6.105], [10.159, 6.462, 10.865], [6.814, 7.389, 7.616], [11.091, 9.526, 6.426], [11.236, 4.238, 2.048], [1.794, 6.38, 9.894], [2.674, 8.568, 8.736], [9.648, 4.69, 6.253], [11.122, 7.467, 1.656], [2.431, 4.107, 8.606], [7.876, 10.668, 2.7], [0.157, 0.31, 7.816], [1.706, 4.792, 3.764], [8.687, 8.258, 0.784], [8.643, 1.582, 10.257], [4.211, 0.461, 5.907], [6.52, 4.845, 10.79], [0.32, 0.307, 5.173], [6.496, 0.919, 0.062], [4.58, 7.861, 2.731], [9.925, 2.183, 5.591], [2.818, 6.335, 1.573], [10.602, 8.901, 3.675], [9.862, 0.769, 3.375], [9.09, 5.817, 1.743], [0.457, 2.469, 3.816], [5.789, 5.196, 6.474], [11.187, 2.082, 9.772], [8.33, 6.584, 5.333], [5.522, 7.531, 5.197], [2.277, 2.952, 2.032], [9.431, 4.094, 10.384], [9.215, 8.297, 7.695], [6.876, 3.744, 4.547], [4.137, 5.413, 10.186], [10.948, 5.245, 8.78], [4.432, 9.657, 7.365], [7.548, 1.663, 3.417], [2.08, 0.714, 9.55], [8.425, 10.694, 11.081], [2.1, 4.0, 11.115], [7.781, 8.492, 9.794], [4.34, 7.169, 7.514], [4.601, 1.417, 8.244], [3.524, 1.734, 0.099], [4.171, 10.73, 10.579], [8.769, 1.18, 1.254], [2.107, 10.435, 6.568], [5.226, 6.434, 0.82], [0.26, 7.928, 8.389], [8.568, 6.054, 9.034], [5.014, 8.537, 9.521]], "P": [[4.116, 8.47, 8.287], [4.216, 1.716, 6.877], [8.483, 0.57, 2.71], [5.2, 5.099, 11.32], [9.669, 6.016, 5.434], [7.928, 0.749, 11.355], [0.135, 8.782, 2.558], [9.846, 5.46, 9.719], [7.447, 3.236, 3.183], [3.968, 7.212, 1.443]], "Si": [[0.662, 10.138, 0.117], [2.977, 0.377, 10.873], [3.097, 3.167, 0.672], [9.68, 2.652, 9.624], [9.911, 4.865, 2.728], [2.563, 4.984, 9.936], [4.83, 9.341, 10.985], [3.617, 10.372, 6.086], [10.237, 3.269, 6.75], [1.373, 7.859, 9.513], [2.86, 5.313, 4.717], [4.212, 7.966, 4.318], [1.968, 3.696, 7.14], [9.749, 7.063, 0.946], [1.084, 3.616, 2.878], [8.098, 7.551, 8.548], [7.803, 9.19, 11.242], [0.468, 0.664, 9.363], [5.751, 6.793, 6.606], [10.699, 8.162, 7.131], [5.507, 4.07, 5.352], [10.841, 1.441, 4.488], [0.548, 10.857, 6.496]]}}, "run_times": ["melt and quench on the learned potential PET-MAD-S 1.6 (with VASP's single points, to correct its pressure), 6 runs (101 to 104 atoms): 3,618 to 8,738 s each on 4 vCPUs (AMD EPYC, Intel Xeon).", "r²SCAN+rVV10 relaxation in VASP, 6 runs (101 to 104 atoms): 290 to 965 s each on 16 vCPUs (AMD EPYC, Intel Xeon).", "r²SCAN response to a field in VASP, 4 runs (101 to 104 atoms): 1,064 to 1,726 s each on 16 vCPUs (AMD EPYC, Intel Xeon).", "r²SCAN response to a field in VASP (again, by damped steps, as the Born charges had missed their sum rule), 2 runs (101 to 104 atoms): 2,290 to 2,429 s each on 16 vCPUs (AMD EPYC).", "r²SCAN+rVV10 force constants in VASP, 4 runs (101 to 104 atoms): 451 to 688 s each on 16 vCPUs (AMD EPYC).", "r²SCAN+rVV10 elastic constants in VASP, 5 runs (101 to 104 atoms): 725 to 1,408 s each on 16 vCPUs (AMD EPYC, Intel Xeon).", "HSE06 levels in VASP, 4 runs (101 to 104 atoms): 146 to 244 s each on 16 vCPUs (AMD EPYC, Intel Xeon).", "r²SCAN optical spectrum in VASP, 4 runs (101 to 104 atoms): 413 to 1,390 s each on 16 vCPUs (AMD EPYC).", "r²SCAN+rVV10 elastic constants in VASP, with no result: 1,233 s on 16 vCPUs (AMD EPYC)."]}